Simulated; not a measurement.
{"formula": "In2MoO4(TeO3)2", "space_group": "P2_1/c", "property": "point defect", "of": {"defect": "Cr on Te's site", "site": ["Te", "4e", 0.3923, 0.2346, 0.7649]}, "method": {"name": "r²SCAN+rVV10 supercell at one k-point, searched from several starting structures in PBEsol, corrected for its size, and set against HSE06's band edges", "program": "VASP 6.6.1, with our DFT code for the band edges and the permittivity, and pydefect 0.10.1 for the correction", "known_error": "Twenty-nine levels of Ti to Cu, nearly all in tetrahedral semiconductors, were 0.2 eV from measured ones on average, but both in gaps of over 3.5 eV were 0.8 too high; formation energies were 0.5 eV off for Schottky and Frenkel pairs, nearly all in halides, and a like calculation of neutral oxygen vacancies was 0.8 eV off."}, "notes": ["Charges from +2 to −2 were calculated, in a supercell of 120 atoms whose images lie 10.7 Å apart. There, at one mean-value k-point, away from Γ, VASP relaxed 27 defect structures with PBEsol, and then, with r²SCAN+rVV10, the best at each charge that the defect held. A relaxation stops, often at its first step in the second functional, once it is predicted to gain under 4 meV more in the first or 8 meV in the second, and that gain is counted. One that runs out of steps may have up to 50 meV left. The size correction (after Kumagai and Oba) uses a static permittivity of 11.9 to 19.5 by axis. Of two sites it is on the one that is lowest at a charge of +2, by 1.11 eV in PBEsol. Its other charges were started only there, and on another site its levels may differ.", "Only the nearest neighbours are listed, so longer bonds may be left out.", "The remaining notes are on the crystal's structure and ground state.", "In a wide-gap oxide of Ti, V, Nb, Ta, Mo or W, the gap in r²SCAN+rVV10 is typically 0 to 15% below the measured edge of absorption, by our tests."], "caution": "Some of these results are doubtful; see the notes after them.", "structure": {"cell": {"a": 11.97, "b": 5.342, "c": 16.881, "beta": 131.83}, "sites": [["In", "4e", 0.0312, 0.2079, 0.1863], ["In", "4e", 0.1811, 0.7408, 0.1252], ["Mo", "4e", 0.3304, 0.7303, 0.3924], ["Te", "4e", 0.1879, 0.1945, 0.4657], ["Te", "4e", 0.3923, 0.2346, 0.7649], ["O", "4e", 0.0163, 0.1044, 0.9153], ["O", "4e", 0.0824, 0.0486, 0.3256], ["O", "4e", 0.1023, 0.5926, 0.9791], ["O", "4e", 0.189, 0.5306, 0.3732], ["O", "4e", 0.2067, 0.0759, 0.7186], ["O", "4e", 0.2549, 0.5686, 0.779], ["O", "4e", 0.2757, 0.0848, 0.134], ["O", "4e", 0.393, 0.5825, 0.9989], ["O", "4e", 0.3973, 0.5571, 0.2021], ["O", "4e", 0.48, 0.5783, 0.418]], "relaxed_in": "r²SCAN+rVV10", "starting_structure": "a measured one from the Crystallography Open Database"}, "values": {"stable_charges": null, "transition_levels": null, "formation_energy_with_fermi_level_at_valence_band_top_eV": null, "formation_energy_with_fermi_level_in_mid_gap_eV": null}, "ground_state": {"method": "r²SCAN+rVV10", "program": "our DFT code", "energy_above_hull_meV_per_atom": 0, "magnetic_order": "none"}, "notes_on_the_results": {"notes": ["The band edges are HSE06's, by our DFT code, 3.9 eV apart. Aligned by the mean electrostatic potential, HSE06's valence-band top lies 0.54 eV below r²SCAN+rVV10's, and its conduction-band bottom 0.32 eV above r²SCAN+rVV10's, whose gap is 3.06 eV with the supercell's settings. These values leave out spin–orbit coupling, which hardly changes the ground state's gap. Unless it is said below, a deep level stays put while those edges move, so its depth changes by that edge's shift.", "The defect's levels aren't settled, since at a charge of −2 a run didn't finish or didn't settle.", "The study goes on without counting those runs of the defect, so none of the numbers below is settled. That leaves no calculated state at a charge of −2, though one there may be stable. It may lie far lower, so any formation energy below may be far too high, and any charge beyond those that were calculated is a guess. As the Fermi level rises through the gap, the defect's charge goes from +2 to +1, then 0, then −1. (+2/+1) lies 1.16 eV above the valence-band top and 2.76 eV below the conduction-band bottom. (+1/0) lies 1.40 eV above the valence-band top and 2.52 eV below the conduction-band bottom. (0/−1) lies 1.85 eV above the valence-band top and 2.07 eV below the conduction-band bottom.", "At a charge of +2, it has 4 O at 1.61 to 1.80 Å, where Te had 3 O at 1.91 to 1.99 Å, and lies 0.6 Å off the site, and one O atom has moved 1.1 Å towards the defect's site. At a charge of +1, with one unpaired electron and 85% of the atoms' spin on one Cr, it has 4 O at 1.66 to 1.95 Å, where Te had 3 O at 1.91 to 1.99 Å, and lies 0.3 Å off the site, and one O atom has moved 1.0 Å towards the defect's site. At a charge of 0, with two unpaired electrons and 91% of the atoms' spin on one Cr, it has 4 O at 1.71 to 2.02 Å, where Te had 3 O at 1.91 to 1.99 Å, and one O atom has moved 0.8 Å towards the defect's site. At a charge of −1, with three unpaired electrons and 96% of the atoms' spin on one Cr, it has 6 O at 1.92 to 2.30 Å, where Te had 4 O at 1.91 to 2.45 Å.", "Formation energy, not settled: 2.05 eV with the Fermi level in mid-gap (−0.41 eV at the valence-band top and 0.09 eV at the conduction-band bottom), under the conditions of growth that favour the defect most, with chemical potentials, counted from the elements at 0 K, of −4.07 eV for Cr and −0.56 eV for Te, in equilibrium with solid In₂TeO₆ from the Materials Project and solid CrMoO₄ from our own calculations. Where the energy is below zero, the defect would form until it had moved the Fermi level.", "At a charge of 0 the defect can capture an electron from the conduction-band bottom, which frees 2.07 eV. Its luminescence isn't settled, since its levels aren't, so these numbers are only for information. The atoms then move, by 6.1 amu^½ Å in mass-weighted distance, and give 1.38 eV to phonons, so the emission peaks at 0.69 eV. Of that relaxation, 0.28 eV is the correction for the cell's size, mostly for the ions' polarisation beyond it. The motion and its forces are only those within the cell. By the forces that set off that motion, the phonons' mean energy is 55 meV, and so the Huang–Rhys factor is 25. That makes the band 0.65 eV wide at half its height in the cold, and 0.73 eV at 300 K. The two states' parabolas cross 0.09 eV up, which is the classical barrier to capture without light. Any error in HSE06's gap passes into these energies.", "At a charge of 0 at least one starting structure didn't settle, or rearranged the whole cell, and is left out. Where Cr has a partly filled d or f shell, its levels are less sure, since r²SCAN misplaces such a shell."]}, "run_times": {"this_property": ["Our DFT code, r²SCAN single point, 2 runs (60 atoms): 42 s (60 k-points) and 2.1 min (12 k-points) on 16 vCPUs (Intel Xeon).", "Our DFT code, r²SCAN single point with band energies, 4 runs (60 atoms): from 67 s (12 k-points, bands at 37 k-points) to 91 s (12 k-points, bands at 20 k-points) on 16 vCPUs (Intel Xeon), summing to 5.1 min.", "Our DFT code, HSE06 single point with band energies (60 atoms, 8 k-points, bands at 1 k-point): 3.9 min on 32 vCPUs (Intel Xeon).", "Our DFT code, r²SCAN DFPT Γ-point phonons, permittivity and Born charges with their ground state (60 atoms, 12 k-points, 144-point k-mesh for the field's response in a reduced basis): 2.1 h on 32 vCPUs (Intel Xeon).", "pydefect, finite-size charge corrections, 23 runs: 2 to 4 s each on 4 vCPUs (Intel Xeon), summing to 54 s.", "Its runs, timed or not, include those on the perfect crystal, and any on an element, but not those behind its hull of competing phases."]}}